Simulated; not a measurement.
{"formula": "Ti3Pd", "space_group": "Pm-3n", "property": "magnetic moments under pressure", "method": {"name": "r²SCAN, from cells of slightly less and more volume with the shape and atoms relaxed, at 0 K", "program": "dft", "known_error": "In our tests of r²SCAN on three strongly magnetic metals, the net moment's fall with pressure was within 12% of the measured one in two of them, but three times too small in YFe₂, and in 29 crystals whose d ln m/d ln V was 1 or more, another meta-GGA found no magnetic order in half, and typically differed by a factor of two in the rest."}, "caution": "Some of these results are doubtful; see the notes after them.", "values": {"log_moment_slope_with_log_volume": 1.81, "hydrostatic_bulk_modulus_GPa": 142}, "structure": {"cell": {"a": 5.054}, "sites": [["Ti", "6c", 0.25, 0, 0.5], ["Pd", "2a", 0, 0, 0]], "relaxed_in": "r²SCAN", "starting_structure": "a calculated one from the Materials Project"}, "ground_state": {"method": "r²SCAN", "program": "dft", "energy_above_hull_meV_per_atom": 0, "magnetic_order": "ferrimagnetic", "kind_of_order_is_decided_in_this_method": false}, "notes_on_the_results": {"notes": ["With 2% less and more volume (steps of 0.02 in ln V), and the shape and atoms relaxed, in the same magnetic order, the pressure changes by +2.97 and −2.73 GPa, which is a bulk modulus of 142 GPa.", "The integral of the spin density's size, which is 0.42 μB per atom, changes by −3.62% when squeezed and by +3.63% when stretched, so d ln m/d ln V is 1.81. The net moment changes by −0.018 and +0.017 μB per formula unit.", "Its elastic constants didn't settle whether the structure is mechanically stable, and these results are for it with its symmetry kept.", "The remaining notes are on the crystal's structure and ground state.", "The magnetic order is undecided, since the lowest states are too close to rank with confidence. DFT often gives a metal weak moments that the real one lacks, so this one's may not be real."]}, "run_times": {"this_property": ["r²SCAN relaxation in a fixed cell, 5 runs (8 atoms, 686 k-points, spin-polarised): from 16 s (1 step) to 26 s (3 steps) on 16 vCPUs (Intel Xeon), summing to 1.8 min."]}}